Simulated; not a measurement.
{"formula": "ZnIn2Bi", "space_group": "P4/mmm", "property": "Bader charges", "method": {"name": "r²SCAN+rVV10, with Bader's analysis of the density", "program": "our DFT code", "known_error": "In our tests on over 100 crystals, our DFT code's and VASP's mean charges of an element differed by 0.01 e in the median, and by about 0.3 e at most, in perchlorates, where our DFT code's match a calculation with all the electrons."}, "notes": ["A Bader charge is not an oxidation state: in a salt it's usually smaller, and in an alloy it also counts how the atoms share the space.", "Our own script averages the atoms' charges, and gives any maximum of the density on a bond between two like atoms of a non-metal or metalloid to those atoms.", "Electrons between the atoms, as in an electride, count as an atom's unless the density has a maximum there.", "The values leave out spin–orbit coupling."], "values": {"mean_charges_e": {"Zn": -0.09, "In": 0.12, "Bi": -0.16}, "mean_basin_volumes_Å3": {"Zn": 18.6, "In": 24.2, "Bi": 31.0}}, "structure": {"cell": {"a": 3.374, "c": 8.61}, "sites": [["Zn", "1a", 0, 0, 0], ["In", "2h", 0.5, 0.5, 0.2095], ["Bi", "1b", 0, 0, 0.5]], "relaxed_in": "r²SCAN+rVV10", "starting_structure": "a calculated one from the Alexandria database"}, "ground_state": {"method": "r²SCAN+rVV10", "program": "our DFT code", "energy_above_hull_meV_per_atom": 139, "magnetic_order": "none"}, "run_times": {"this_property": ["Our DFT code, r²SCAN+rVV10 single point with Bader charges (4 atoms, 2,250 k-points): 21 s on 4 vCPUs (AMD EPYC)."]}}